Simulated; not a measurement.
{"formula": "Cs3RbV2O7", "space_group": "C2/m", "property": "effective masses", "method": {"name": "r²SCAN without spin–orbit coupling or phonons, as the bare bands' conductivity masses, averaged over each edge's carriers at 300 K", "program": "The DFT code and BoltzTraP2 26.3.1"}, "notes": ["A carrier's mass is the harmonic mean over directions.", "The distance to the next band is the least at one k-point, among the states within 0.1 eV of the edge.", "A density-of-states mass gives the effective density of states at 300 K, and can lie under the conductivity mass where a band isn't parabolic.", "Values are capped at 50 mₑ. A heavier mass is only rough, and the interpolation's noise can make it far too light.", "Coordinates of k are in the reciprocal axes of the conventional cell.", "The remaining notes are on the crystal's structure and ground state.", "In a chromate or an alkali metal's vanadate, the gap in r²SCAN can be too wide, as four were by 15 to 23% in our tests."], "caution": "Some of these results are doubtful; see the notes after them.", "structure": {"cell": {"a": 10.878, "b": 6.647, "c": 7.822, "beta": 103.49}, "sites": [["Cs", "2a", 0, 0, 0], ["Cs", "4i", 0.3281, 0, 0.7967], ["Rb", "2c", 0, 0, 0.5], ["V", "4i", 0.3669, 0, 0.3098], ["O", "2d", 0, 0.5, 0.5], ["O", "4i", 0.2267, 0, 0.366], ["O", "8j", 0.1184, 0.2926, 0.8079]], "relaxed_in": "r²SCAN", "starting_structure": "a calculated one from the Open Quantum Materials Database"}, "values": {"electron_mass_mₑ": 4.7, "electron_masses_by_direction_mₑ": {"along b": 3.7, "normal to the bc plane": 4.3, "along c": 6.9}, "electron_density_of_states_mass_mₑ": 3.9, "effective_density_of_conduction_states_at_300_K_per_cm3": 1.9e+20, "conduction_bottom_at": "zone-boundary point k = (1, 0, 0)", "distance_to_the_next_conduction_band_eV": 0.0, "hole_mass_mₑ": 12, "hole_masses_by_direction_mₑ": {"at 5° from a": 6.2, "along b": 13, "at 5° from the normal to the ab plane": "over 50"}, "hole_density_of_states_mass_mₑ": 9.5, "effective_density_of_valence_states_at_300_K_per_cm3": 7.3e+20, "valence_top_at": "Γ", "distance_to_the_next_valence_band_eV": 0.0}, "ground_state": {"method": "r²SCAN", "program": "dft", "energy_above_hull_meV_per_atom": 7, "magnetic_order": "none"}, "notes_on_the_results": {"notes": ["Holes, whose edge lies at Γ: 6.22 mₑ at 5° from a, 12.6 along b and 54 at 5° from the normal to the ab plane, with a harmonic mean of 11.6. Their density-of-states mass, with all bands and valleys, is 9.50 mₑ. At the edge's own wavevector, the next band lies 0.17 eV lower. Among the states within 0.1 eV of the edge, that vertical distance falls to zero.", "The remaining notes are on the crystal's structure and ground state.", "The crystal lies 7 meV per atom above another structure of this formula, one from OQMD in space group C2/m too but with its atoms arranged differently."], "on_the_method": {"known_error": "We have no test on bands as narrow as its electrons' and holes', whose masses depend strongly on the functional, and whose real carriers often hop as small polarons."}}, "run_times": {"this_property": ["r²SCAN single point with band energies, 4 runs (13 atoms, 36 k-points): from 8 s (bands at 57 k-points) to 16 s (bands at 301 k-points) on 16 vCPUs (Intel Xeon), summing to 50 s.", "BoltzTraP2, band interpolation and Boltzmann transport (13 atoms, 6 bands, 318 irreducible k-points): 5 s on 4 vCPUs (AMD EPYC).", "Together these used 14 vCPU-minutes."]}}